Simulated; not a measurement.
{"formula": "La4SiTe3", "space_group": "I4/mmm", "property": "orbital make-up of the electronic states", "method": {"name": "r²SCAN+rVV10, with Löwdin's projections of the states", "program": "our DFT code", "known_error": "In our tests on 61 crystals, our DFT code and VASP agreed within 0.05 eV on a centre and 1 point on a share nine times in ten, but another choice of orbitals often changes a share by 10 to 60% of itself, and typically moves a centre by 0.1 eV, or by 0.3 for an early metal's d and 0.7 for a metal's p."}, "notes": ["Our DFT code projects the states on free atoms' orbitals, made orthogonal by Löwdin's method, and our own script averages over energy, so counts and shares are approximate.", "A shell's centre is the mean energy of the middle 80% of its filled states, over all its element's atoms, and its marks are the means around their 10% and 90% points. Its count includes its share of the bonds, so a formally empty shell has one too.", "Energies are from the Fermi level, and states are counted down to −12 eV, or −17 for La 5d, Si 3p, Te 5s and Te 5p. A shell may have gaps between its marks, so its centre is a mean and needn't be a level. Weight in a distant band can pull a mark far out, and the centre too.", "Densities of states are of both spins, and are converged to about 5%, except beside narrow peaks and in dips. Those at the Fermi level are averaged over about 0.1 eV, so beside a steep edge they take in its tail.", "The rest of the states lies in shells that aren't named, such as most elements' outer s, or in no orbital, as between the atoms. Most metals' empty p shells aren't projected on, so their neighbours' counts and shares take in part of that weight.", "The d shell of La is wide enough to take in part of the neighbours' states, so its weight in the filled states and at the Fermi level can be too high.", "The f shell of La is empty in the free atom, so its count is mixed in from other states, and its weight in the filled states and at the Fermi level depends much on the projection.", "These states are calculated without spin–orbit coupling, which would split Te 5p."], "caution": "The crystal's structure or ground state is in some doubt; see the notes after the results.", "values": {"filled_shells": {"La 5d": {"electrons_per_atom": 2.1, "centre_eV": null, "lower_mark_eV": null, "upper_mark_eV": -0.4}, "La 4f": {"electrons_per_atom": 0.2, "centre_eV": -2.06, "lower_mark_eV": -4.3, "upper_mark_eV": -0.2}, "Si 3p": {"electrons_per_atom": 3.1, "centre_eV": -1.49, "lower_mark_eV": -2.1, "upper_mark_eV": -1.0}, "Te 5s": {"electrons_per_atom": 1.6, "centre_eV": -12.08, "lower_mark_eV": -12.4, "upper_mark_eV": -11.8}, "Te 5p": {"electrons_per_atom": 4.4, "centre_eV": -3.83, "lower_mark_eV": -4.7, "upper_mark_eV": -3.1}}, "states_at_the_fermi_level_per_eV_per_atom": 0.44, "mean_states_per_eV_per_atom_in_ranges_from_the_fermi_level": {"−1.5 to 0 eV": 0.44, "−0.3 to 0 eV": 0.38, "0 to 0.3 eV": 0.5, "0 to 1.5 eV": 1.31}, "shares_at_the_fermi_level_percent": {"La 5d": 72, "La 4f": 13, "Si 3p": 5, "Te 5p": 5, "the rest": 5}, "states_at_the_fermi_level_per_eV_per_atom_of_its_element": {"La 5d": 0.64, "La 4f": 0.12, "Si 3p": 0.17, "Te 5s": 0.003, "Te 5p": 0.055}}, "structure": {"cell": {"a": 6.413, "c": 12.847}, "sites": [["La", "4c", 0, 0.5, 0], ["La", "4e", 0, 0, 0.2351], ["Si", "2a", 0, 0, 0], ["Te", "2b", 0, 0, 0.5], ["Te", "4d", 0, 0.5, 0.25]], "relaxed_in": "r²SCAN+rVV10", "starting_structure": "a calculated one, made by putting other elements into a structure from the Materials Project or the Crystallography Open Database and relaxing it with the learned potential PET-OMat"}, "ground_state": {"method": "r²SCAN+rVV10", "program": "our DFT code", "energy_above_hull_meV_per_atom": 27, "magnetic_order": "none"}, "notes_on_the_results": {"notes": ["Part of La 5d lies far down, among the s bands, which pull its lower mark down to −7.7 eV, and can pull its centre too, which comes out at −2.80 eV, so neither is given as a value.", "Within 1.5 eV of the Fermi level the density of states, per eV and atom and averaged over about 0.1 eV, is highest (6.80) at the upper end of that range. Within 1.5 eV of the Fermi level it is lowest (0.16) at −0.90 eV.", "The remaining notes are on the crystal's structure and ground state.", "Another structure of this formula, one built by analogy with a form of La₄GaTe₃, in space group P2/c, lies 26 meV per atom below the crystal."]}, "run_times": {"this_property": ["Our DFT code, r²SCAN+rVV10 single point with density of states (8 atoms, 6×6×6 k-mesh, 12×12×12 k-mesh for the density of states): 35 s on 16 vCPUs (Intel Xeon)."]}}